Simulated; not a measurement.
{"formula": "Y2FeCu", "space_group": "Amm2", "property": "magnetic ground state among collinear orders", "method": {"name": "r²SCAN", "program": "dft", "known_error": "On metals of V to Ni other than oxides and halides in our tests, it told rightly whether a magnet has a net moment or is an antiferromagnet in 82 of 96, made strong magnets' net moments 14% too large on average, and gave moments to 13 of 22 that have no magnetic order. Its competing phases and elements may have used any of our builds. Put on one zero, their energies agreed within 0.13 meV per atom in nine of ten, but about one magnetic run in fifty ended in another state."}, "notes": ["The moments are spins alone, and a site's is that within a sphere whose radius is about 0.4 of its atom's shortest bond.", "A label such as Y1 counts that element's sites, in the structure's order.", "r²SCAN puts the magnetic metals Cr, Fe and Co too low in energy beside many of their compounds, so one that has been made can seem unstable, most of all where that element is among its competing phases.", "Plain r²SCAN's moments in the antiferromagnetic metals that we tested were about right where the measured ones are large, but 1 to 2 μB too high where those are about 2 μB or less. Plain r²SCAN also gives moments, small or large, to many metals that have no magnetic order."], "caution": "Some of these results are doubtful; see the notes after them.", "structure": {"cell": {"a": 4.082, "b": 4.006, "c": 10.684}, "sites": [["Y", "2a", 0, 0, 0], ["Y", "2b", 0.5, 0, 0.2887], ["Fe", "2a", 0, 0, 0.7072], ["Cu", "2b", 0.5, 0, 0.578]], "relaxed_in": "r²SCAN", "starting_structure": "a calculated one from the Alexandria database"}, "values": {"magnetic_order": "antiferromagnetic", "kind_of_order_is_decided_in_this_method": true, "net_moment_μB_per_formula_unit": 0.0, "site_moments_μB": {"Y1": [0.04, -0.04], "Y2": [0.32, -0.32], "Fe": [2.61, -2.61]}, "list_of_orders": [{"order": "the ground state's order (spins opposed in none of the Fe–Fe pairs at 3.99 Å, none at 4.07 Å and all at 5.75 Å)", "energy_meV_per_magnetic_atom": -54}, {"order": "parallel spins", "energy_meV_per_magnetic_atom": 0}, {"order": "spins opposed in all of the Fe–Fe pairs at 3.99 Å, none at 4.07 Å and half at 5.75 Å", "energy_meV_per_magnetic_atom": 83}, {"order": "spins opposed in none of the Fe–Fe pairs at 3.99 Å, all at 4.07 Å and all at 5.75 Å", "energy_meV_per_magnetic_atom": 100}]}, "ground_state": {"method": "r²SCAN", "program": "dft", "energy_above_hull_meV_per_atom": 107}, "notes_on_the_results": {"notes": ["By their coarse meshes of k-points, the list's energies can be several meV off.", "Spins are parallel out to 4.08 Å, and opposed in half of the Fe–Fe pairs at 5.71 Å and in all at 7.02 Å. The spins form alternating (001) layers, 5.3 Å apart.", "This is the lowest state found from eight collinear starts. The list's distances and energies, per Fe, are from rougher runs with fewer k-points, on the structure relaxed from parallel spins. With the two compared states relaxed and with the full k-points, this state lies 58 meV per Fe below parallel spins. The list leaves out further states, from +105 up."]}}